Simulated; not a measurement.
{"formula": "Rb2Sr2(CO3)3", "space_group": "I2_13", "property": "Pockels effect", "method": {"name": "r²SCAN perturbation theory for χ⁽²⁾, the Raman tensors, the Born charges and the vibrations at Γ, in a clamped cell at 0 K and at low optical frequency", "program": "The DFT code, with our own scripts for combining those by Veithen, Gonze and Ghosez's formula", "known_error": "In our tests on ten bulk crystals with gaps over 1.5 eV in r²SCAN, a main entry was typically 16% from the measured one and 0.6 to 1.3 times it, but three or four times off against films of AlN and GaN, and other entries were rougher."}, "notes": ["r is in Voigt's notation, with x, y and z along a, b and c. Symmetry gives the entries that aren't listed, and all change sign in the inverted crystal.", "Each largest value is over all polarisations of the light and directions of the field. The field's sense, which isn't given, is the one that makes r positive, and its parts' signs follow that.", "A field E changes the refractive index n by −n³rE/2.", "A direction in square brackets is a lattice vector's.", "The remaining notes are on the crystal's structure and ground state.", "The gap in r²SCAN is typically 20 to 30% too narrow, by our tests."], "values": {"largest_r_pm_per_V": 0.38, "largest_n3r_pm_per_V": 1.52, "largest_n3r_over_the_permittivity_along_the_field_pm_per_V": 0.2, "of_the_largest_r": {"light_polarised": "along [111]", "field": "along [111]", "electrons_part_pm_per_V": -0.15, "ions_part_pm_per_V": 0.53, "clamped_permittivity_along_the_field": 7.69, "vibrations_that_give_most": [{"frequency_cm-1": 111, "part_pm_per_V": 0.72, "kinetic_energy": "63% on O, 15% on Sr and 15% on Rb"}, {"frequency_cm-1": 47, "part_pm_per_V": 0.6, "kinetic_energy": "70% on Rb and 26% on O"}, {"frequency_cm-1": 181, "part_pm_per_V": -0.49, "kinetic_energy": "79% on O and 13% on C"}]}, "r_pm_per_V": {"r41": -0.33}, "electrons_parts_pm_per_V": {"r41": 0.13}, "ions_parts_pm_per_V": {"r41": -0.46}, "refractive_index": 1.588}, "structure": {"cell": {"a": 9.836}, "sites": [["Rb", "8a", 0.3106, 0.3106, 0.3106], ["Sr", "8a", 0.0404, 0.0404, 0.0404], ["C", "12b", 0.3413, 0, 0.25], ["O", "12b", 0.4732, 0, 0.25], ["O", "24c", 0.0193, 0.362, 0.2772]], "relaxed_in": "r²SCAN", "starting_structure": "a calculated one from the Materials Project"}, "ground_state": {"method": "r²SCAN", "program": "dft", "energy_above_hull_meV_per_atom": 1, "magnetic_order": "none"}, "notes_on_the_results": {"notes": ["The electrons' response keeps r²SCAN's own gap, which is about 5.3 eV on its k-mesh, though a mesh can miss the band edges. The cell is clamped, as above its acoustic resonances, so the part that a piezoelectric strain adds is left out.", "An assumed error of 0.06 eV/Å² in the force constants could change the largest r by about 0.23 pm/V.", "The product n³r is largest for about the same light and field as r.", "The ratio of n³r to the clamped permittivity along the field is largest for about the same light and field as r."]}, "run_times": {"this_property": ["r²SCAN DFPT Raman tensors and χ⁽²⁾ with their ground state (32 atoms, 2×2×2 k-mesh, further k-points of its own for the field's response): 46 s on 16 vCPUs (AMD EPYC).", "r²SCAN DFPT Γ-point phonons, permittivity and Born charges with their ground state (32 atoms, 3×3×3 k-mesh, further k-points of its own for the field's response): 82 s on 16 vCPUs (AMD EPYC).", "Together these used 34 vCPU-minutes."]}}